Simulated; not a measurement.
{"property": "capture of carriers at a defect's level", "host": "wurtzite GaN", "formula": "GaN", "space_group": "P6_3mc", "defect": "Cd on a site of Ga next to Zn on a site of Ga", "symbol": "Cd_Ga–Zn_Ga", "level": "(0/-1)", "series": ["Capture at the levels of Cd_Ga–Zn_Ga in wurtzite GaN", "Capture at the (0/-1) level of Cd_Ga in wurtzite GaN, alone and with a neighbouring defect", "Capture at the (0/-1) level of Zn_Ga in wurtzite GaN, alone and with a neighbouring defect"], "method": "Every value is calculated by DFT, and not measured, in our plane-wave PAW DFT code. Each is under its method's name: the screened hybrid HSE06; DD-r²SCAN, which is r²SCAN with a share of 1/ε∞ = 0.184 of unscreened exact exchange; the middle-range hybrid HISS; or plain r²SCAN, whose gap is too narrow. The cell has 156 sites, on r²SCAN's lattice, with one mean-value k-point and smooth cutoffs centred on 480 eV (HSE06 and HISS) and 510 eV (DD-r²SCAN and r²SCAN). Each charge's start came from a search of many sites, shapes and spins in r²SCAN and HSE06, on an earlier build. HSE06 relaxed those starts. To find two states that a downhill path joins, one charge's structure is then given the other charge and relaxed. Each method relaxed both states at those spins, and followed each along the line through the minima, with closed shells kept unpolarised. Lower electronic states were searched for at both minima's structures, and not at the other points. The points take a looser SCF tolerance than the default, which moved a test's energy by under 0.2 meV. Where the carrier leaves its orbital on the defect, the difference of the two curves is extended as a straight line. Levels have Kumagai and Oba's correction (Phys. Rev. B 89, 195205), and count from that method's own band edges. The ions beyond the cell are added, as a second vibration that a point charge displaces, to the relaxation energies, Huang–Rhys factors, light, barriers and cross-sections. Cross-sections follow Alkauskas, Yan and Van de Walle (Phys. Rev. B 90, 075202), on each method's anharmonic curves. All take HSE06's electron–phonon coupling with the bands within 26 meV of the edge, uncorrected for the cell's charge, and a point charge's Sommerfeld factor at HSE06's harmonic mean mass. That analysis is by our own code. There is no spin–orbit coupling, dispersion term, vibrational entropy or narrowing of the gap by vibrations.", "lab_check": {"result": "This kind missed most of the marks that were set before it was compared with measurements. Only its levels passed. The figures are HSE06's, mostly for Si, Ge and GaN, and no gate oxide or silicon nitride was checked.", "levels": "Passed in HSE06 and DD-r²SCAN, and missed in the other two. 55 of 57 were found, and missed by 0.13 eV on average (10% of the gap), and by up to 0.67. DD-r²SCAN's missed by 0.13, HISS's by 0.18 and r²SCAN's by 0.28. Differences within a host missed by 0.14 eV, which is 90% of their mean size, though those over 0.2 eV had the right sign in 93% of pairs. The only three in oxides (Ga₂O₃ and ZnO) were all about 0.4 eV too shallow (34 to 71% of their depth). HSE06's gaps of GaN and AlN are 8% too narrow, and the other hybrids' 5 to 16% too wide. Oxides' gaps may be further off.", "relaxation_energies": "Missed. 20 were too large by 0.17 eV on average (53% of the measured mean), as an offset and not a factor, and the other hybrids' were larger still. In GaN about 0.07 eV of that comes from how the measured ones are defined. Changes within a host were good to 28%, and those over 0.1 eV had the right sign in 96% of pairs. Ten phonon energies were 37% too low, largely as they leave out the ions beyond the cell.", "light": "Missed. All 16 energies were too low, by 0.45 eV on average (17%; DD-r²SCAN's missed by 12% and HISS's by 11%) and by up to 1.3 in ZnO, though changes over 0.2 eV within a host all had the right sign. Ten widths in GaN were within 11% on average, but their order was unreliable.", "cross_sections": "Missed badly. 30 of 44 got a value. The 16 that release under three times their relaxation energy were off by a median factor of 10, and by up to 10⁵. The other 14 were off by a median factor of about 6,000, and by up to 10¹⁰ or more, nearly all too low, as were all 7 at attractive centres.", "barriers": "Missed. The cross-sections' own had a value for only 11, which missed by 0.02 eV on average, or as much as their size. Of the 16 classical barriers on the curves, 8 were under 0.1 eV, and the rest were 0.12 to 2.3 eV. So a high barrier or a small cross-section here doesn't show that the real capture is slow."}, "known_error": "A random sample, of 69 levels of 25 defects, was repeated in HSE06 in a cell about twice as large, at one k-point. In gaps over 2 eV the levels moved by 0.3% of the gap on average, the relaxation energies by 1.5% of their mean and the barriers by 5% of theirs. In narrower gaps those were 1.3%, 7% and 27%, the last mostly in a few cases. Cross-sections typically moved under twofold, but at worst by over 10⁵ (in Ge). By the later, fuller set of those repeats, about one in nine distances between the minima, and one in seven Huang–Rhys factors, moved by 10% or more. Searching 26 crossings in all coordinates changed their barriers by about 20% of their mean, and lowered 5 by over 0.1 eV. In a small cell, VASP's HSE06 repeated 172 sums of the two relaxation energies to 0.3% of their mean in the wider gaps, and to 0.5% in the narrower. In one more it ended in another electronic state, and was 55% higher. A barrier that rests on an extended curve is rough. Searching 61 defects again, with three times the random moves, found a lower state at 7 of their 183 stable charges (4%).", "definitions": "Q is the mass-weighted distance along the straight line from the higher charge's minimum (x = 0) to the lower's (x = 1). A charge's relaxation energy is its energy at the other's structure above its own minimum. Its phonon energy is from the cell's curvature along Q about that minimum, and its Huang–Rhys factor counts the phonons in its relaxation. A barrier on the curves is the least classical energy at which the two states meet, with the carrier at its band's edge. Tunnelling or a crossing off the line can make a real activation energy far lower, and a repulsive centre's field adds to it. Marcus's is (released − λ)²/4λ, for the mean relaxation energy λ, where the two are within twofold. A capture is inverted if it releases more than the final charge's relaxation energy. Light's energies are vertical ones, between the level and that band's edge. They're given where they lie in the gap and both charges keep the carrier on the defect, and don't show that it glows. A width is at half height, for a Gaussian. It takes one vibration along the line for all those in the cell, and so is narrower than they would give wherever soft and stiff ones both take part. A cross-section is for direct capture by many phonons alone, into one final structure, and is the coefficient over √(3kT/m), with the density-of-states mass. It leaves out capture through excited or hydrogen-like states, other vibrations, Auger capture and light, so a real one can be far larger. The carrier is taken to be in its band, though many oxides trap holes by themselves. A host's atom between the sites, with an empty site beside it, has sometimes just swung aside by about 1 Å, with its bonds whole. A small v is a vacancy.", "notes_with_values_in_HSE06_unless_they_name_another_method": ["Some of these results are doubtful; see the notes after them."], "band_gap_eV": {"HSE06": 3.21, "DD-r²SCAN": 3.69, "HISS": 4.06, "r²SCAN": 2.36}, "level_above_valence_band_eV": {"HSE06": 0.36, "DD-r²SCAN": 0.59, "HISS": 0.59, "r²SCAN": 0.21}, "distance_between_the_minima_u½Å": {"HSE06": 1.34, "DD-r²SCAN": 1.5, "HISS": 1.85, "r²SCAN": 0.43}, "longest_move_of_an_atom_Å": {"HSE06": 0.08, "DD-r²SCAN": 0.09, "HISS": 0.12, "r²SCAN": 0.02}, "part_of_each_relaxation_energy_from_ions_beyond_the_cell_eV": 0.14, "states": [{"charge": 0, "net_spin_μB": 2, "structure_in_HSE06": "One Cd lies on a 4-fold site of Ga, with 4 N at 2.12 to 2.24 Å. One Zn lies on a 4-fold site of Ga, with 4 N at 1.99 to 2.02 Å. Those two atoms are 3.21 Å apart.", "relaxation_is_a_rough_one_from_an_extended_curve_in": "HSE06 and DD-r²SCAN", "relaxation_energy_eV": {"HSE06": 0.3, "DD-r²SCAN": 0.32, "HISS": 0.48, "r²SCAN": 0.17}, "phonon_energy_meV": {"HSE06": 27, "DD-r²SCAN": 28, "HISS": 30, "r²SCAN": 32}, "Huang_Rhys_factor": {"HSE06": 7.5, "DD-r²SCAN": 7.7, "HISS": 13.0, "r²SCAN": 2.3}}, {"charge": -1, "net_spin_μB": 1, "structure_in_HSE06": "One Cd lies on a 4-fold site of Ga, with 4 N at 2.15 to 2.22 Å. One Zn lies on a 4-fold site of Ga, with 4 N at 2.00 to 2.02 Å. Those two atoms are 3.21 Å apart.", "relaxation_energy_eV": {"HSE06": 0.4, "DD-r²SCAN": 0.47, "HISS": 0.63, "r²SCAN": 0.17}, "phonon_energy_meV": {"HSE06": 35, "DD-r²SCAN": 36, "HISS": 36, "r²SCAN": 37}, "Huang_Rhys_factor": {"HSE06": 8.8, "DD-r²SCAN": 11.0, "HISS": 15.0, "r²SCAN": 2.4}}], "electron_capture": {"reaction": "Cd_Ga–Zn_Ga(0) + e⁻ → Cd_Ga–Zn_Ga(-1)", "centre": "neutral", "energy_released_eV": {"HSE06": 2.85, "DD-r²SCAN": 3.1, "HISS": 3.47, "r²SCAN": 2.16}, "barrier_rests_on_an_extended_curve_in": "HSE06, DD-r²SCAN, HISS and r²SCAN", "barrier_on_the_curves_eV": {"HSE06": "over 2.5", "DD-r²SCAN": "over 2.5", "HISS": "over 2.5", "r²SCAN": "over 2.5"}, "Marcus's_barrier_eV": {"HSE06": "over 2.5", "DD-r²SCAN": "over 2.5", "HISS": "over 2.5", "r²SCAN": "over 2.5"}, "emitted_light_eV": {"HSE06": 2.45, "DD-r²SCAN": 2.63, "HISS": 2.84, "r²SCAN": 1.98}, "its_width_at_0_K_eV": {"HSE06": 0.36, "DD-r²SCAN": 0.38, "HISS": 0.42, "r²SCAN": 0.28}, "absorbed_light_that_frees_the_carrier_eV": {"HISS": 3.95, "r²SCAN": 2.32}, "doubts_on_the_cross_section": "In HSE06 the capture releases over three times its relaxation energy, where one vibration gives far too little, and other routes usually take over. The coupling along the line is very weak, as it is where symmetry forbids it, so other vibrations, or a band just past the edge, may carry the capture.", "direct_multiphonon_cross_section_at_300_K_cm²": {"HSE06": "under 1e-24", "DD-r²SCAN": "under 1e-24", "HISS": "under 1e-24", "r²SCAN": "under 1e-24"}, "in_HSE06": {"coupling_eV_per_u½Å": 0.0003, "coupling_taken_at": "Cd_Ga–Zn_Ga(0)", "Sommerfeld_factor_at_300_K": 1.0}}, "hole_capture": {"reaction": "Cd_Ga–Zn_Ga(-1) + h⁺ → Cd_Ga–Zn_Ga(0)", "centre": "attractive", "energy_released_eV": {"HSE06": 0.36, "DD-r²SCAN": 0.59, "HISS": 0.59, "r²SCAN": 0.21}, "barrier_rests_on_an_extended_curve_in": "HSE06, DD-r²SCAN, HISS and r²SCAN", "barrier_on_the_curves_eV": {"HSE06": 0.0, "DD-r²SCAN": 0.08, "HISS": 0.01, "r²SCAN": 0.0}, "Marcus's_barrier_eV": {"HSE06": 0.0, "DD-r²SCAN": 0.03, "HISS": 0.0, "r²SCAN": 0.0}, "emitted_light_eV": {"HISS": 0.11}, "absorbed_light_that_frees_the_carrier_eV": {"HSE06": 0.76, "DD-r²SCAN": 1.07, "HISS": 1.22, "r²SCAN": 0.38}, "doubts_on_the_cross_section": "A value over 3.2e-14 cm² passes what s-wave scattering allows at 300 K, so it only shows that the capture is very fast.", "direct_multiphonon_cross_section_at_300_K_cm²": {"HSE06": 1.8e-13, "DD-r²SCAN": 5.4e-14, "HISS": 2.6e-13, "r²SCAN": 3.1e-14}, "its_range_among_the_hybrids_in_decades": 0.7, "in_HSE06": {"coupling_eV_per_u½Å": 0.043, "coupling_taken_at": "Cd_Ga–Zn_Ga(0)", "Sommerfeld_factor_at_300_K": 12.0, "coefficient_at_300_K_cm³_per_s": 1.8e-06, "cross_section_cm²": {"150 K": 3.5e-13, "450 K": 1.1e-13}, "its_activation_energy_near_300_K_eV": -0.03}}, "agreement_between_methods": {"the_level_lies": {"in the gap's lower half": "HSE06, DD-r²SCAN, HISS and r²SCAN"}, "the_lower_barrier_on_the_curves_is": {"the hole's": "HSE06, DD-r²SCAN, HISS and r²SCAN"}, "the_electron's_capture_is": {"inverted": "HSE06, DD-r²SCAN, HISS and r²SCAN"}, "the_hole's_capture_is": {"inverted": "HSE06, DD-r²SCAN, HISS and r²SCAN"}, "range_of_λ_among_the_hybrids_as_percent_of_its_mean": 47}, "atoms_in_HSE06": {"orbital_that_takes_the_carrier": "By Löwdin's projections at x = 0.5 and one k-point, which can make like atoms differ, it has 34% on N7 (mostly p), 10% on N6 (mostly p) and 6% on N8 (mostly p), and 12% on the half of the atoms that is furthest from the defect.", "bonds_and_near_distances_that_change_most_Å_from_0_to_-1": ["N7–Cd1 2.241 → 2.152", "N7–Ga1 1.956 → 1.905", "N4–Cd1 2.173 → 2.222", "N7–Ga3 1.956 → 1.907", "Ga4–N7 1.945 → 1.904", "Ga2–N6 1.943 → 1.908"], "columns": "atom | place at x = 0, in Å from the defect's middle | move to x = 1, in Å | moments at x = 0 and 1, in μB | Bader charges likewise", "nearest_atoms": ["Cd1 | 1.60 0.00 -0.04 | 0.02 -0.01 0.07 | 0.12 0.07 | 1.05 1.03", "Zn1 | -1.60 0.00 0.04 | 0.01 0.00 0.01 | 0.05 0.04 | 1.14 1.13", "N1 | -1.55 1.87 -0.66 | 0.00 0.00 0.00 | 0.01 0.00 | -1.67 -1.67", "N2 | -1.56 -0.05 2.04 | 0.01 0.00 0.01 | 0.00 0.00 | -1.67 -1.67", "N3 | -3.19 -1.01 -0.67 | 0.00 0.00 0.00 | 0.12 0.10 | -1.61 -1.62", "N4 | -0.12 -1.13 -0.73 | -0.01 0.00 -0.03 | 0.50 0.52 | -1.34 -1.33", "N5 | 1.61 2.01 -0.69 | 0.00 -0.01 -0.03 | 0.05 0.01 | -1.62 -1.65", "N6 | 3.35 -1.07 -0.67 | 0.00 0.00 -0.04 | 0.17 0.07 | -1.56 -1.62", "N7 | 1.63 -0.06 2.21 | -0.01 0.00 -0.02 | 0.47 0.01 | -1.38 -1.65", "Ga1 | -0.03 -1.00 2.63 | 0.04 0.03 0.02 | 0.01 0.00 | 1.69 1.69", "Ga2 | 3.23 -0.98 -2.61 | 0.00 0.00 0.00 | 0.01 0.00 | 1.69 1.69", "Ga3 | 1.62 1.85 2.62 | -0.01 -0.05 0.01 | 0.01 0.00 | 1.69 1.69", "Ga4 | 3.27 -1.01 2.63 | -0.05 0.03 0.00 | 0.01 0.00 | 1.69 1.69", "N8 | 0.04 -0.98 4.58 | -0.01 -0.01 0.02 | 0.05 0.00 | -1.67 -1.70"]}, "curves_in_HSE06": {"columns": "x | Q in u½Å | the cell's energy in eV above its own minimum, of Cd_Ga–Zn_Ga(0) | of Cd_Ga–Zn_Ga(-1). Brackets mark a point that the curve leaves out, as one charge's electrons are changing their state there or before it, and a dash one that wasn't obtained.", "points": ["-3.84 | -5.14 | 2.590 | –", "-2.81 | -3.76 | 1.395 | –", "-1.86 | -2.48 | 0.605 | –", "-0.99 | -1.32 | 0.167 | (0.884)", "0.00 | 0.00 | 0.000 | 0.255", "0.25 | 0.33 | 0.009 | 0.145", "0.50 | 0.67 | 0.034 | 0.065", "0.75 | 1.00 | (0.069) | 0.017", "1.00 | 1.34 | (0.108) | 0.000", "1.73 | 2.32 | (0.318) | 0.147", "2.47 | 3.30 | (0.798) | 0.613", "3.19 | 4.27 | (1.600) | 1.414", "3.93 | 5.25 | (2.795) | 2.616"]}, "host_crystal": {"primitive_cell_Å": ["3.1839 0.0000 0.0000", "-1.5920 2.7574 0.0000", "0.0000 0.0000 5.1846"], "supercell_matrix": [[3, -1, 1], [-2, -3, 2], [1, -2, -2]], "nearest_image_Å": 12.6, "means_over_directions_in_r²SCAN": {"optical_permittivity": 5.43, "static_permittivity": 9.95, "mean_longitudinal_optical_phonon_meV": 91}, "masses_of_one_band_and_valley_in_HSE06": {"electron": {"density_of_states": 0.2, "harmonic_mean": 0.2}, "hole": {"density_of_states": 1.4, "harmonic_mean": 0.51}}}, "notes_on_the_results": {"notes_with_values_in_HSE06_unless_they_name_another_method": ["In r²SCAN the carrier's orbital reaches across much of the cell, so its values may depend on the cell's size."]}, "run_times": ["HSE06 relaxation and search for lower electronic states in our DFT code, 3 runs (156 atoms): 25 to 38 s each on one H100.", "HSE06 in our DFT code: both charges' relaxations, the points of both curves, and the searches for lower electronic states (156 atoms): 246 s on one H100.", "HSE06 relaxation of the perfect supercell, and band edges in the primitive cell, in our DFT code (156 atoms): 19 s on one H200.", "HSE06 electron–phonon couplings with the band edges in our DFT code (156 atoms): 188 s on one H100.", "DD-r²SCAN in our DFT code: both charges' relaxations, the points of both curves, and the searches for lower electronic states (156 atoms): 274 s on one H100.", "DD-r²SCAN relaxation of the perfect supercell, and band edges in the primitive cell, in our DFT code (156 atoms): 17 s on one H200.", "HISS in our DFT code: both charges' relaxations, the points of both curves, and the searches for lower electronic states (156 atoms): 291 s on one H100.", "HISS relaxation of the perfect supercell, and band edges in the primitive cell, in our DFT code (156 atoms): 28 s on one H200.", "r²SCAN in our DFT code: both charges' relaxations, the points of both curves, and the searches for lower electronic states (156 atoms): 789 s on 32 vCPUs (Intel Xeon 6975P-C).", "r²SCAN relaxation of the perfect supercell, and band edges in the primitive cell, in our DFT code (156 atoms): 12 s on one H200."]}